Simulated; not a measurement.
{"property": "hyperfine couplings of a paramagnetic defect, as ESR and ENDOR would see them", "host": "β-Ga₂O₃", "formula": "Ga2O3", "defect": "Be on a site of Ga next to Fe on a site of Ga", "symbol": "Be_Ga–Fe_Ga", "charge": 1, "spin_S": "3/2", "method": "HSE06 in the plane-wave PAW program VASP 6.6.1 (a patched build), in a supercell at a fixed spin. The starting structure and the spin came from an earlier search over sites, shapes and spins, in r²SCAN and HSE06 in our DFT code.", "no_result": "Its calculation didn't finish. So it has no couplings here, which says nothing of the real defect's.", "run_times": ["an HSE06 relaxation and hyperfine couplings in VASP, with no result as it passed its time limit: 60,004 s on 32 vCPUs (AMD EPYC)."]}